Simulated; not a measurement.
{"formula": "Nd2MoTe4O14", "space_group": "P-1", "property": "refractive index and optical absorption", "method": {"name": "r²SCAN by independent particles, moved to HSE06's gap, without excitons, local fields, phonons or spin–orbit coupling", "program": "our DFT code", "known_error": "We have no test with 4f electrons held in the core, and in our tests on 54 other crystals with direct gaps over 1.2 eV, it missed the refractive index measured below the gap by 3% on average."}, "notes": ["If p, d or f levels of Te form a band edge, spin–orbit coupling mixes them, which can brighten a weak or forbidden transition, though not one that parity forbids, and can shrink the spread between polarisations. The 4f electrons of Nd are held in the core, so every transition from or to them is missing, and the real crystal can absorb light below these onsets.", "The onsets share the error of HSE06's gap. In our tests on 35 oxides of early transition metals to which it gave over 4 eV, HSE06's gap was always wider than the measured one, mostly an edge of absorption, by 1.0 eV on average.", "The remaining notes are on the crystal's structure and ground state.", "Nd is calculated as trivalent, with its 4f electrons held in the core, so their moment and levels are left out. Its PAW file is pslibrary's, regenerated with an added f projector that was set by agreement with VASP.", "The gap in r²SCAN is usually too narrow, but the 4f levels that are left out, above all Pr's and Tb's, can really lie inside a wide gap, and make the real one narrower still.", "The ground state's values with spin–orbit coupling are our DFT code's without it, plus the changes that VASP finds in r²SCAN, since our DFT code can't add it with our PAW files that hold 4f electrons in the core."], "values": {"refractive_index_at_long_wavelengths": 2.01, "electronic_permittivity": 4.06, "refractive_index_at_589_nm": 2.07, "refractive_index_at_589_nm_by_polarisation": {"at 16° from b": 2.02, "at 33° from c": 2.06, "at 15° from a": 2.12}, "birefringence_at_long_wavelengths": 0.092, "birefringence_at_589_nm": 0.101, "abbe_number": 27, "onset_of_direct_absorption_at_1_per_μm_eV": 4.75, "onset_above_band_gap_eV": 0.33, "onset_of_direct_absorption_at_10_per_μm_eV": 5.03, "direct_absorption_at_589_nm_per_μm": 0, "efficiency_of_an_ideal_solar_cell_0.5_μm_thick_by_direct_absorption_percent": 0.0}, "structure": {"cell": {"a": 6.976, "b": 10.011, "c": 10.171, "alpha": 89.97, "beta": 72.74, "gamma": 86.74}, "sites": [["Nd", "2i", 0.1468, 0.1906, 0.4143], ["Nd", "2i", 0.2823, 0.9626, 0.713], ["Mo", "2i", 0.022, 0.4651, 0.7308], ["Te", "2i", 0.1365, 0.2283, 0.0405], ["Te", "2i", 0.2392, 0.8917, 0.2183], ["Te", "2i", 0.4254, 0.6675, 0.8707], ["Te", "2i", 0.44, 0.7083, 0.456], ["O", "2i", -0.0009, 0.9167, 0.3649], ["O", "2i", 0.0826, 0.1071, 0.1888], ["O", "2i", 0.0956, 0.3793, 0.5697], ["O", "2i", 0.1074, 0.6383, 0.1385], ["O", "2i", 0.1323, 0.386, 0.2702], ["O", "2i", 0.1903, 0.1079, 0.8966], ["O", "2i", 0.2039, 0.7931, 0.5679], ["O", "2i", 0.2101, 0.7961, 0.9033], ["O", "2i", 0.2433, 0.51, 0.7654], ["O", "2i", 0.365, 0.7342, 0.2897], ["O", "2i", 0.378, 0.0069, 0.2962], ["O", "2i", 0.4018, 0.1462, 0.5488], ["O", "2i", 0.4279, 0.2171, 0.0433], ["O", "2i", 0.4808, 0.2697, 0.3101]], "relaxed_in": "r²SCAN", "starting_structure": "a measured one from the Crystallography Open Database"}, "ground_state": {"method": "r²SCAN", "program": "our DFT code", "energy_above_hull_meV_per_atom": 5, "magnetic_order_without_4f_moments": "none"}, "notes_on_the_results": {"notes": ["Every transition is moved up by 0.88 eV, which makes the least direct gap 4.69 eV, as in HSE06. The band gap in HSE06 is 4.42 eV, and without phonons nothing is absorbed between the two.", "The transition across r²SCAN's least direct gap, at Γ, is forbidden or nearly so: its Kane energy 2|p|²/m is under 0.01 eV. The first transition at that point whose mean Kane energy is 1 eV or more lies 0.89 eV higher.", "Some polarisation reaches 1 per μm at 4.72 eV, and at 4.82 eV all of them do, a spread of 0.10 eV. The first polarisation lies at 20° from a and the last at 21° from b, 74° apart.", "Up to 12 eV, the mean ε₂, smoothed by 0.1 eV, has peaks of 5.0 at 6.7 eV and 5.0 at 8.6 eV."]}, "run_times": {"this_property": ["Our DFT code, HSE06 single point with band energies (42 atoms, 12 k-points, bands at 7 k-points): 5.1 min on 32 vCPUs (Intel Xeon).", "Our DFT code, r²SCAN single point with independent-particle optics (42 atoms, 24 k-points, 12-point k-mesh for the optics, 352 bands, k·p interpolation between the k-points): 84 s on 16 vCPUs (Intel Xeon).", "Our DFT code, r²SCAN single point with independent-particle optics (42 atoms, 24 k-points, 1 k-point for the optics, 107 empty bands): 25 s on 16 vCPUs (AMD EPYC).", "Together these used 3.2 vCPU-hours."]}}